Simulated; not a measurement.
{"material": "monolayer PdSe₂ on Pt(100)", "family": "contacts to monolayer semiconductors", "design": {"channel": "PdSe2", "contact": "Pt", "face": "(100)"}, "system": "monolayer PdSe₂ on Pt(100)", "channel": "PdSe₂", "contact": "Pt", "contact_structure": "fcc", "contact_face": "(100)", "method": "One unstrained sheet on a slab of the contact, relaxed in r²SCAN+rVV10 by our DFT code, with 0.1 eV of Gaussian smearing, from a structure that the learned potential PET-MAD had chosen and relaxed. The free sheet's HSE06 band edges, with spin–orbit shifts from r²SCAN in VASP, are placed by the electrostatic potential at the sheet's innermost atoms. The values are the cells' weighted mean.", "check_against_measurements": {"summary": "Against published spectra of 18 monolayers on clean conductors (such as those of Bruix et al.), hole barriers were 0.20 eV off (root mean square, and 0.64 at worst), and the change from one channel to another 0.13 eV off, while three monolayer transistors' electron barriers (Xing et al. and Liu et al.) were 0.16 to 0.63 eV under the calculated ones. The change from one contact to another is much less sure: in those spectra it was 0.23 eV off, no better than predicting no change (0.20), and in devices, mostly of thicker flakes that were calculated as one sheet, it was 0.34 eV off against 0.42, a gain that rests on one laboratory's series, with only 5 of 14 large calculated changes measured at half their size or more. One more measured contact gave no result, as its relaxation didn't settle. A later comparison, with one spectrum each of MoSSe, WSSe, PtTe₂, phosphorene, arsenene and PbI₂ (such as that of Sakano et al.), was worse: their hole barriers were 0.38 eV off (0.73 for phosphorene), and a change of channel 0.41 eV, against 0.73 for predicting none. Beyond those, only the dichalcogenides of Mo and W, PtSe₂, InSe and GaSe were compared. The other properties, the metallic compounds and most of the other contacts weren't.", "properties": {"electron barrier": {"bar": "missed, with an error of 0.23 eV in a change of contact in spectra, against 0.20 for predicting no change, though it met the bar in devices and, over all the spectra, for a change of channel", "least_change_taken_as_resolved": "0.45 eV"}, "hole barrier": {"bar": "missed, with an error of 0.23 eV in a change of contact in spectra, against 0.20 for predicting no change, though it met the bar in devices and, over all the spectra, for a change of channel", "least_change_taken_as_resolved": "0.45 eV"}}, "failed": {"a barrier's change between two contacts, against spectra": "an error in a change of 0.23 eV, against a bar of 0.40 and 0.20 for predicting no change, though it beat that against devices"}}, "limits": "This is an ideal, clean and static contact to an undoped sheet, unlike a metal that is evaporated straight onto one. The free sheet's edges are moved rigidly, which leaves out the contact's screening of the gap and the mixing of their states. Barriers read from transistors can be far lower. Only pure Fe, Co and Ni have spin, and no charge density wave is looked for, though a contact's free top layer can relax into one. The sheet can shift one thin slab's work function by up to about 0.3 eV.", "caution": "Some of these results are doubtful; see the notes after them.", "definitions": "The electron barrier is the sheet's conduction edge less the Fermi level, and the hole barrier the Fermi level less its valence edge. The spacing is between the two facing planes of atoms. The work of separation parts the two without letting either relax.", "free_sheet": {"structure": "pentagonal", "lattice_A": [5.642, 5.847], "ionisation_energy_eV": 5.971, "electron_affinity_eV": 3.726}, "values": {"electron_barrier_eV": 1.171, "hole_barrier_eV": 1.074, "work_function_of_slab_underside_eV": 5.803, "vacuum_level_change_on_adding_sheet_eV": -0.643, "rigid_work_of_separation_J_per_m2": 2.77, "spacing_between_outer_planes_A": 1.977}, "cells": [{"contact_thickness": "5 planes", "contact_strains": [0.0219, -0.014], "area_A2": 131.93, "weight": 0.5, "values": {"electron_barrier_eV": 1.264, "hole_barrier_eV": 0.981, "work_function_of_slab_underside_eV": 5.796, "vacuum_level_change_on_adding_sheet_eV": -0.619, "rigid_work_of_separation_J_per_m2": 3.127, "spacing_between_outer_planes_A": 1.958}, "largest_force_eV_per_A": 0.009, "structure_from_learned_potential": {"cell_A": [[11.283, 0.0, 0.0], [0.0, 11.693, 0.0], [0.0, 0.0, 25.776]], "symbols": ["Se", "Se", "Pd", "Pd", "Se", "Se", "Se", "Se", "Pd", "Pd", "Se", "Se", "Se", "Se", "Pd", "Pd", "Se", "Se", "Se", "Se", "Pd", "Pd", "Se", "Se", "Pt", "Pt", "Pt", "Pt", "Pt", "Pt", "Pt", "Pt", "Pt", "Pt", "Pt", "Pt", "Pt", "Pt", "Pt", "Pt", "Pt", "Pt", "Pt", "Pt", "Pt", "Pt", "Pt", "Pt", "Pt", "Pt", "Pt", "Pt", "Pt", "Pt", "Pt", "Pt", "Pt", "Pt", "Pt", "Pt", "Pt", "Pt", "Pt", "Pt", "Pt", "Pt", "Pt", "Pt", "Pt", "Pt", "Pt", "Pt", "Pt", "Pt", "Pt", "Pt", "Pt", "Pt", "Pt", "Pt", "Pt", "Pt", "Pt", "Pt", "Pt", "Pt", "Pt", "Pt", "Pt", "Pt", "Pt", "Pt", "Pt", "Pt", "Pt", "Pt", "Pt", "Pt", "Pt", "Pt", "Pt", "Pt", "Pt", "Pt", "Pt", "Pt", "Pt", "Pt", "Pt"], "positions_A": [[7.158, 2.803, 18.169], [8.663, 5.684, 18.337], [8.928, 3.777, 16.805], [12.173, 6.481, 17.649], [9.941, 7.116, 16.834], [11.727, 4.251, 16.534], [7.06, 8.691, 18.503], [8.515, 11.561, 18.545], [9.109, 9.425, 17.478], [12.068, 12.247, 17.549], [9.746, 12.754, 16.404], [11.444, 9.968, 16.938], [12.506, 2.761, 18.474], [14.231, 5.671, 18.624], [14.702, 3.525, 17.581], [17.755, 6.542, 17.626], [15.464, 7.203, 17.189], [16.958, 4.341, 16.936], [12.535, 8.619, 18.776], [14.102, 11.586, 18.718], [14.674, 9.395, 17.89], [17.695, 12.332, 17.48], [15.302, 12.975, 16.87], [16.868, 10.109, 17.167], [10.629, 2.74, 14.782], [7.924, 2.058, 14.856], [5.352, 1.367, 14.811], [2.651, 0.625, 14.936], [0.06, -0.079, 14.846], [9.881, 5.532, 14.89], [7.233, 4.858, 14.908], [4.565, 4.107, 14.818], [2.024, 3.372, 14.877], [9.221, 8.337, 14.822], [6.61, 7.549, 14.826], [3.934, 6.858, 14.865], [1.331, 6.174, 14.839], [8.616, 10.995, 14.931], [6.02, 10.255, 14.85], [3.319, 9.63, 14.834], [0.762, 8.828, 14.881], [0.996, 1.72, 12.865], [9.624, 1.032, 12.865], [6.969, 0.344, 12.865], [4.314, 11.349, 12.865], [1.659, 10.661, 12.865], [0.332, 4.471, 12.865], [8.96, 3.783, 12.865], [6.305, 3.095, 12.865], [3.65, 2.407, 12.865], [10.951, 7.222, 12.865], [8.296, 6.534, 12.865], [5.642, 5.847, 12.865], [2.987, 5.159, 12.865], [10.288, 9.974, 12.865], [7.633, 9.286, 12.865], [4.978, 8.598, 12.865], [2.323, 7.91, 12.865], [2.655, 0.688, 10.886], [0.0, 0.0, 10.886], [8.628, 11.005, 10.886], [5.973, 10.317, 10.886], [3.319, 9.63, 10.886], [1.991, 3.439, 10.886], [10.619, 2.751, 10.886], [7.964, 2.064, 10.886], [5.31, 1.376, 10.886], [1.327, 6.19, 10.886], [9.956, 5.503, 10.886], [7.301, 4.815, 10.886], [4.646, 4.127, 10.886], [0.664, 8.942, 10.886], [9.292, 8.254, 10.886], [6.637, 7.566, 10.886], [3.982, 6.878, 10.886], [4.314, 11.349, 8.914], [1.659, 10.661, 8.914], [10.288, 9.974, 8.914], [7.633, 9.286, 8.914], [4.978, 8.598, 8.914], [3.65, 2.407, 8.914], [0.996, 1.72, 8.914], [9.624, 1.032, 8.914], [6.969, 0.344, 8.914], [2.987, 5.159, 8.914], [0.332, 4.471, 8.914], [8.96, 3.783, 8.914], [6.305, 3.095, 8.914], [2.323, 7.91, 8.914], [10.951, 7.222, 8.914], [8.296, 6.534, 8.914], [5.642, 5.847, 8.914], [5.973, 10.317, 7.0], [3.319, 9.63, 7.0], [0.664, 8.942, 7.0], [9.292, 8.254, 7.0], [6.637, 7.566, 7.0], [5.31, 1.376, 7.0], [2.655, 0.688, 7.0], [0.0, 0.0, 7.0], [8.628, 11.005, 7.0], [4.646, 4.127, 7.0], [1.991, 3.439, 7.0], [10.619, 2.751, 7.0], [7.964, 2.064, 7.0], [3.982, 6.878, 7.0], [1.327, 6.19, 7.0], [9.956, 5.503, 7.0], [7.301, 4.815, 7.0]]}, "structure_after_dft": {"cell_A": [[11.283, 0.0, 0.0], [0.0, 11.693, 0.0], [0.0, 0.0, 25.776]], "symbols": ["Se", "Se", "Pd", "Pd", "Se", "Se", "Se", "Se", "Pd", "Pd", "Se", "Se", "Se", "Se", "Pd", "Pd", "Se", "Se", "Se", "Se", "Pd", "Pd", "Se", "Se", "Pt", "Pt", "Pt", "Pt", "Pt", "Pt", "Pt", "Pt", "Pt", "Pt", "Pt", "Pt", "Pt", "Pt", "Pt", "Pt", "Pt", "Pt", "Pt", "Pt", "Pt", "Pt", "Pt", "Pt", "Pt", "Pt", "Pt", "Pt", "Pt", "Pt", "Pt", "Pt", "Pt", "Pt", "Pt", "Pt", "Pt", "Pt", "Pt", "Pt", "Pt", "Pt", "Pt", "Pt", "Pt", "Pt", "Pt", "Pt", "Pt", "Pt", "Pt", "Pt", "Pt", "Pt", "Pt", "Pt", "Pt", "Pt", "Pt", "Pt", "Pt", "Pt", "Pt", "Pt", "Pt", "Pt", "Pt", "Pt", "Pt", "Pt", "Pt", "Pt", "Pt", "Pt", "Pt", "Pt", "Pt", "Pt", "Pt", "Pt", "Pt", "Pt", "Pt", "Pt", "Pt"], "positions_A": [[7.915, 2.453, 18.638], [8.705, 5.786, 18.256], [8.906, 3.844, 16.786], [12.288, 6.868, 17.469], [9.946, 7.512, 16.984], [11.675, 4.503, 16.344], [7.107, 8.846, 18.438], [8.284, 11.778, 19.017], [9.169, 9.801, 17.521], [12.705, 12.124, 17.454], [9.566, 12.749, 16.223], [11.518, 10.194, 16.713], [12.985, 2.579, 18.6], [14.219, 5.687, 18.406], [14.746, 3.6, 17.282], [17.823, 6.658, 17.499], [15.53, 7.272, 17.125], [17.241, 4.374, 16.825], [12.832, 8.558, 19.308], [13.424, 10.941, 19.391], [14.694, 9.378, 17.949], [17.839, 12.46, 17.435], [15.319, 13.014, 16.765], [16.848, 10.282, 17.199], [10.637, 2.771, 14.772], [7.92, 2.118, 14.799], [5.392, 1.368, 14.794], [2.654, 0.664, 14.863], [0.029, 0.02, 14.817], [9.926, 5.544, 14.828], [7.289, 4.901, 14.81], [4.595, 4.196, 14.827], [2.029, 3.413, 14.811], [9.218, 8.268, 14.822], [6.607, 7.59, 14.767], [3.949, 6.911, 14.824], [1.375, 6.196, 14.799], [8.577, 10.947, 14.824], [5.975, 10.258, 14.875], [3.309, 9.643, 14.773], [0.731, 8.809, 14.834], [0.996, 1.72, 12.818], [9.624, 1.032, 12.818], [6.969, 0.344, 12.818], [4.314, 11.349, 12.818], [1.659, 10.661, 12.818], [0.332, 4.471, 12.818], [8.96, 3.783, 12.818], [6.305, 3.095, 12.818], [3.65, 2.407, 12.818], [10.951, 7.222, 12.818], [8.296, 6.534, 12.818], [5.642, 5.847, 12.818], [2.987, 5.159, 12.818], [10.288, 9.974, 12.818], [7.633, 9.286, 12.818], [4.978, 8.598, 12.818], [2.323, 7.91, 12.818], [2.655, 0.688, 10.869], [0.0, 0.0, 10.869], [8.628, 11.005, 10.869], [5.973, 10.317, 10.869], [3.319, 9.63, 10.869], [1.991, 3.439, 10.869], [10.619, 2.751, 10.869], [7.964, 2.064, 10.869], [5.31, 1.376, 10.869], [1.327, 6.19, 10.869], [9.956, 5.503, 10.869], [7.301, 4.815, 10.869], [4.646, 4.127, 10.869], [0.664, 8.942, 10.869], [9.292, 8.254, 10.869], [6.637, 7.566, 10.869], [3.982, 6.878, 10.869], [4.314, 11.349, 8.938], [1.659, 10.661, 8.938], [10.288, 9.974, 8.938], [7.633, 9.286, 8.938], [4.978, 8.598, 8.938], [3.65, 2.407, 8.938], [0.996, 1.72, 8.938], [9.624, 1.032, 8.938], [6.969, 0.344, 8.938], [2.987, 5.159, 8.938], [0.332, 4.471, 8.938], [8.96, 3.783, 8.938], [6.305, 3.095, 8.938], [2.323, 7.91, 8.938], [10.951, 7.222, 8.938], [8.296, 6.534, 8.938], [5.642, 5.847, 8.938], [5.973, 10.317, 7.04], [3.319, 9.63, 7.04], [0.664, 8.942, 7.04], [9.292, 8.254, 7.04], [6.637, 7.566, 7.04], [5.31, 1.376, 7.04], [2.655, 0.688, 7.04], [0.0, 0.0, 7.04], [8.628, 11.005, 7.04], [4.646, 4.127, 7.04], [1.991, 3.439, 7.04], [10.619, 2.751, 7.04], [7.964, 2.064, 7.04], [3.982, 6.878, 7.04], [1.327, 6.19, 7.04], [9.956, 5.503, 7.04], [7.301, 4.815, 7.04]]}}, {"contact_thickness": "6 planes", "contact_strains": [0.0219, -0.014], "area_A2": 131.93, "weight": 0.5, "values": {"electron_barrier_eV": 1.077, "hole_barrier_eV": 1.168, "work_function_of_slab_underside_eV": 5.81, "vacuum_level_change_on_adding_sheet_eV": -0.668, "rigid_work_of_separation_J_per_m2": 2.413, "spacing_between_outer_planes_A": 1.996}, "largest_force_eV_per_A": 0.038, "structure_from_learned_potential": {"cell_A": [[11.283, 0.0, 0.0], [0.0, 11.693, 0.0], [0.0, 0.0, 27.758]], "symbols": ["Se", "Se", "Pd", "Pd", "Se", "Se", "Se", "Se", "Pd", "Pd", "Se", "Se", "Se", "Se", "Pd", "Pd", "Se", "Se", "Se", "Se", "Pd", "Pd", "Se", "Se", "Pt", "Pt", "Pt", "Pt", "Pt", "Pt", "Pt", "Pt", "Pt", "Pt", "Pt", "Pt", "Pt", "Pt", "Pt", "Pt", "Pt", "Pt", "Pt", "Pt", "Pt", "Pt", "Pt", "Pt", "Pt", "Pt", "Pt", "Pt", "Pt", "Pt", "Pt", "Pt", "Pt", "Pt", "Pt", "Pt", "Pt", "Pt", "Pt", "Pt", "Pt", "Pt", "Pt", "Pt", "Pt", "Pt", "Pt", "Pt", "Pt", "Pt", "Pt", "Pt", "Pt", "Pt", "Pt", "Pt", "Pt", "Pt", "Pt", "Pt", "Pt", "Pt", "Pt", "Pt", "Pt", "Pt", "Pt", "Pt", "Pt", "Pt", "Pt", "Pt", "Pt", "Pt", "Pt", "Pt", "Pt", "Pt", "Pt", "Pt", "Pt", "Pt", "Pt", "Pt", "Pt", "Pt", "Pt", "Pt", "Pt", "Pt", "Pt", "Pt", "Pt", "Pt", "Pt", "Pt", "Pt", "Pt", "Pt", "Pt", "Pt", "Pt"], "positions_A": [[8.55, 1.736, 20.758], [10.118, 4.706, 20.701], [10.69, 2.513, 19.873], [13.709, 5.45, 19.46], [11.316, 6.095, 18.852], [12.883, 3.227, 19.146], [8.519, 7.573, 20.46], [10.247, 10.484, 20.607], [10.716, 8.338, 19.567], [13.77, 11.352, 19.606], [11.479, 12.015, 19.17], [12.971, 9.152, 18.921], [14.358, 1.808, 20.482], [15.812, 4.68, 20.526], [16.408, 2.543, 19.46], [19.365, 5.365, 19.535], [17.049, 5.874, 18.386], [18.744, 3.086, 18.922], [14.457, 7.614, 20.147], [15.961, 10.497, 20.316], [16.228, 8.59, 18.785], [19.472, 11.292, 19.631], [17.242, 11.927, 18.814], [19.027, 9.058, 18.52], [10.62, 2.753, 16.815], [8.063, 1.949, 16.863], [5.24, 1.457, 16.803], [2.628, 0.67, 16.806], [-0.048, -0.02, 16.846], [9.951, 5.441, 16.914], [7.361, 4.733, 16.827], [4.634, 4.114, 16.912], [2.037, 3.378, 16.83], [9.324, 8.188, 16.858], [6.646, 7.552, 16.763], [3.942, 6.871, 16.836], [1.369, 6.182, 16.793], [8.632, 10.989, 16.82], [5.898, 10.344, 16.869], [3.251, 9.672, 16.888], [0.583, 8.921, 16.799], [0.996, 1.72, 14.848], [9.624, 1.032, 14.848], [6.969, 0.344, 14.848], [4.314, 11.349, 14.848], [1.659, 10.661, 14.848], [0.332, 4.471, 14.848], [8.96, 3.783, 14.848], [6.305, 3.095, 14.848], [3.65, 2.407, 14.848], [10.951, 7.222, 14.848], [8.296, 6.534, 14.848], [5.642, 5.847, 14.848], [2.987, 5.159, 14.848], [10.288, 9.974, 14.848], [7.633, 9.286, 14.848], [4.978, 8.598, 14.848], [2.323, 7.91, 14.848], [2.655, 0.688, 12.865], [0.0, 0.0, 12.865], [8.628, 11.005, 12.865], [5.973, 10.317, 12.865], [3.319, 9.63, 12.865], [1.991, 3.439, 12.865], [10.619, 2.751, 12.865], [7.964, 2.064, 12.865], [5.31, 1.376, 12.865], [1.327, 6.19, 12.865], [9.956, 5.503, 12.865], [7.301, 4.815, 12.865], [4.646, 4.127, 12.865], [0.664, 8.942, 12.865], [9.292, 8.254, 12.865], [6.637, 7.566, 12.865], [3.982, 6.878, 12.865], [4.314, 11.349, 10.887], [1.659, 10.661, 10.887], [10.288, 9.974, 10.887], [7.633, 9.286, 10.887], [4.978, 8.598, 10.887], [3.65, 2.407, 10.887], [0.996, 1.72, 10.887], [9.624, 1.032, 10.887], [6.969, 0.344, 10.887], [2.987, 5.159, 10.887], [0.332, 4.471, 10.887], [8.96, 3.783, 10.887], [6.305, 3.095, 10.887], [2.323, 7.91, 10.887], [10.951, 7.222, 10.887], [8.296, 6.534, 10.887], [5.642, 5.847, 10.887], [5.973, 10.317, 8.914], [3.319, 9.63, 8.914], [0.664, 8.942, 8.914], [9.292, 8.254, 8.914], [6.637, 7.566, 8.914], [5.31, 1.376, 8.914], [2.655, 0.688, 8.914], [0.0, 0.0, 8.914], [8.628, 11.005, 8.914], [4.646, 4.127, 8.914], [1.991, 3.439, 8.914], [10.619, 2.751, 8.914], [7.964, 2.064, 8.914], [3.982, 6.878, 8.914], [1.327, 6.19, 8.914], [9.956, 5.503, 8.914], [7.301, 4.815, 8.914], [7.633, 9.286, 7.0], [4.978, 8.598, 7.0], [2.323, 7.91, 7.0], [10.951, 7.222, 7.0], [8.296, 6.534, 7.0], [6.969, 0.344, 7.0], [4.314, 11.349, 7.0], [1.659, 10.661, 7.0], [10.288, 9.974, 7.0], [6.305, 3.095, 7.0], [3.65, 2.407, 7.0], [0.996, 1.72, 7.0], [9.624, 1.032, 7.0], [5.642, 5.847, 7.0], [2.987, 5.159, 7.0], [0.332, 4.471, 7.0], [8.96, 3.783, 7.0]]}, "structure_after_dft": {"cell_A": [[11.283, 0.0, 0.0], [0.0, 11.693, 0.0], [0.0, 0.0, 27.758]], "symbols": ["Se", "Se", "Pd", "Pd", "Se", "Se", "Se", "Se", "Pd", "Pd", "Se", "Se", "Se", "Se", "Pd", "Pd", "Se", "Se", "Se", "Se", "Pd", "Pd", "Se", "Se", "Pt", "Pt", "Pt", "Pt", "Pt", "Pt", "Pt", "Pt", "Pt", "Pt", "Pt", "Pt", "Pt", "Pt", "Pt", "Pt", "Pt", "Pt", "Pt", "Pt", "Pt", "Pt", "Pt", "Pt", "Pt", "Pt", "Pt", "Pt", "Pt", "Pt", "Pt", "Pt", "Pt", "Pt", "Pt", "Pt", "Pt", "Pt", "Pt", "Pt", "Pt", "Pt", "Pt", "Pt", "Pt", "Pt", "Pt", "Pt", "Pt", "Pt", "Pt", "Pt", "Pt", "Pt", "Pt", "Pt", "Pt", "Pt", "Pt", "Pt", "Pt", "Pt", "Pt", "Pt", "Pt", "Pt", "Pt", "Pt", "Pt", "Pt", "Pt", "Pt", "Pt", "Pt", "Pt", "Pt", "Pt", "Pt", "Pt", "Pt", "Pt", "Pt", "Pt", "Pt", "Pt", "Pt", "Pt", "Pt", "Pt", "Pt", "Pt", "Pt", "Pt", "Pt", "Pt", "Pt", "Pt", "Pt", "Pt", "Pt", "Pt", "Pt"], "positions_A": [[8.599, 1.745, 20.737], [10.088, 4.66, 20.754], [10.711, 2.535, 19.785], [13.772, 5.468, 19.382], [11.354, 6.113, 18.798], [12.929, 3.248, 19.15], [8.627, 7.535, 20.376], [10.241, 10.463, 20.538], [10.743, 8.363, 19.427], [13.802, 11.374, 19.539], [11.512, 12.027, 19.147], [13.063, 9.166, 18.855], [14.393, 1.807, 20.504], [15.738, 4.665, 20.654], [16.406, 2.606, 19.44], [19.508, 5.359, 19.384], [16.975, 5.844, 18.275], [18.77, 3.119, 18.906], [14.614, 7.559, 20.171], [15.982, 10.474, 20.273], [16.26, 8.617, 18.707], [19.515, 11.366, 19.513], [17.236, 11.994, 18.807], [19.034, 9.135, 18.388], [10.616, 2.756, 16.766], [8.039, 1.974, 16.855], [5.239, 1.431, 16.774], [2.623, 0.677, 16.75], [-0.037, 0.017, 16.827], [9.959, 5.448, 16.896], [7.347, 4.737, 16.768], [4.612, 4.095, 16.817], [2.004, 3.371, 16.823], [9.342, 8.21, 16.78], [6.65, 7.533, 16.725], [3.93, 6.898, 16.783], [1.382, 6.168, 16.77], [8.654, 11.033, 16.769], [5.939, 10.343, 16.821], [3.281, 9.67, 16.828], [0.608, 8.979, 16.766], [0.996, 1.72, 14.803], [9.624, 1.032, 14.803], [6.969, 0.344, 14.803], [4.314, 11.349, 14.803], [1.659, 10.661, 14.803], [0.332, 4.471, 14.803], [8.96, 3.783, 14.803], [6.305, 3.095, 14.803], [3.65, 2.407, 14.803], [10.951, 7.222, 14.803], [8.296, 6.534, 14.803], [5.642, 5.847, 14.803], [2.987, 5.159, 14.803], [10.288, 9.974, 14.803], [7.633, 9.286, 14.803], [4.978, 8.598, 14.803], [2.323, 7.91, 14.803], [2.655, 0.688, 12.851], [0.0, 0.0, 12.851], [8.628, 11.005, 12.851], [5.973, 10.317, 12.851], [3.319, 9.63, 12.851], [1.991, 3.439, 12.851], [10.619, 2.751, 12.851], [7.964, 2.064, 12.851], [5.31, 1.376, 12.851], [1.327, 6.19, 12.851], [9.956, 5.503, 12.851], [7.301, 4.815, 12.851], [4.646, 4.127, 12.851], [0.664, 8.942, 12.851], [9.292, 8.254, 12.851], [6.637, 7.566, 12.851], [3.982, 6.878, 12.851], [4.314, 11.349, 10.909], [1.659, 10.661, 10.909], [10.288, 9.974, 10.909], [7.633, 9.286, 10.909], [4.978, 8.598, 10.909], [3.65, 2.407, 10.909], [0.996, 1.72, 10.909], [9.624, 1.032, 10.909], [6.969, 0.344, 10.909], [2.987, 5.159, 10.909], [0.332, 4.471, 10.909], [8.96, 3.783, 10.909], [6.305, 3.095, 10.909], [2.323, 7.91, 10.909], [10.951, 7.222, 10.909], [8.296, 6.534, 10.909], [5.642, 5.847, 10.909], [5.973, 10.317, 8.973], [3.319, 9.63, 8.973], [0.664, 8.942, 8.973], [9.292, 8.254, 8.973], [6.637, 7.566, 8.973], [5.31, 1.376, 8.973], [2.655, 0.688, 8.973], [0.0, 0.0, 8.973], [8.628, 11.005, 8.973], [4.646, 4.127, 8.973], [1.991, 3.439, 8.973], [10.619, 2.751, 8.973], [7.964, 2.064, 8.973], [3.982, 6.878, 8.973], [1.327, 6.19, 8.973], [9.956, 5.503, 8.973], [7.301, 4.815, 8.973], [7.633, 9.286, 7.071], [4.978, 8.598, 7.071], [2.323, 7.91, 7.071], [10.951, 7.222, 7.071], [8.296, 6.534, 7.071], [6.969, 0.344, 7.071], [4.314, 11.349, 7.071], [1.659, 10.661, 7.071], [10.288, 9.974, 7.071], [6.305, 3.095, 7.071], [3.65, 2.407, 7.071], [0.996, 1.72, 7.071], [9.624, 1.032, 7.071], [5.642, 5.847, 7.071], [2.987, 5.159, 7.071], [0.332, 4.471, 7.071], [8.96, 3.783, 7.071]]}}], "notes_on_the_results": {"notes": ["in the first cell, the atoms of the sheet's lowest plane lie from 1.41 to 2.38 Å over the contact's top plane, and the barriers are means over places that differ by up to 0.50 eV", "in the second cell, the atoms of the sheet's lowest plane lie from 1.48 to 2.35 Å over the contact's top plane, and the barriers are means over places that differ by up to 0.20 eV", "a bond in the sheet has changed by over 10%, so the barriers only say where the free sheet's edges would lie"]}, "run_times": ["starting structure from the learned potential PET-MAD, 2 runs (109 to 126 atoms): 124 to 181 s each on 16 vCPUs (AMD EPYC).", "r²SCAN+rVV10 relaxation in our DFT code, 3 runs (109 to 126 atoms): 843 to 4,038 s each on 60 vCPUs (AMD EPYC, Intel Xeon).", "r²SCAN+rVV10 single point in our DFT code, 2 runs (109 to 126 atoms): 404 to 535 s each on 60 vCPUs (Intel Xeon).", "r²SCAN+rVV10 single points on the whole and its two parts in our DFT code, 2 runs (109 to 126 atoms): 174 to 231 s each on 60 vCPUs (AMD EPYC)."]}